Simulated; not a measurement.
{"material": "amorphous SiO₂/largely crystalline HfO₂ with an oxide layer of 75% Ac and 25% Sr", "family": "dipole layers between amorphous silica and largely crystalline hafnia", "design": {"dopant": "Ac", "codopant": "Sr", "share": 25}, "added_cations_1e14_per_cm2": {"Ac": 5.44, "Sr": 1.81}, "method": "Learned potentials made this structure. NEP89 quenched the two films, and PET-MAD relaxed them, and then, with every mass set to 25 u, melted the middle of the stack at 5000 K, held it at 3200 K for 4.5 ps, cooled it to 1400 K in 9 ps and then to 100 K, and relaxed it. r²SCAN at 500 eV (PAW, Γ point, dipole correction) then relaxed it for up to 12 steps, towards 0.12 eV/Å. Atoms tagged 0 stayed where the potentials put them, and those tagged 2 moved as one body. The undoped stacks' and crystalline oxides' values were calculated beforehand in the DFT code, with the same PAW files. A threshold shift is the vacuum step of a blank, which is the same stack with a layer of HfO₂, less this stack's.", "check_against_measurements": "This method missed its check: for six elements, differences between mean shifts were 0.32 V off, where 0.25 was allowed and predicting no change gives 0.44. That supports a large change's direction, and not its size. The other quantities are unchecked. No measured shift was compared for Ac. Measured with Sr alone, in other stacks: the most negative of five caps of unknown dose (Kirsch et al., Applied Physics Letters, 2008), whose shifts were 0.25 to 0.6 V in size (Sivasubramani et al., VLSI Symposium 2007).", "limits": "There is no silicon channel, gate metal or fixed charge, and the layer was put at the interface by hand. The potentials have no explicit long-range electrostatics. PET-MAD's energies favour large dipoles more than r²SCAN's do, so it probably exaggerates differences between layers. The slab's free faces can set its gap. The melt's height is fixed by an assumed volume for each oxide, which the added thickness mostly repeats.", "note": "This is one small glass. Its step scatters from glass to glass by 0.6 to 1.2 V, depending on the layer, so only the mean of many is a prediction. A state's shares are as the DFT code divides it among the atoms, and another division would give other shares.", "zero_of_the_shifts": "The blank only adds HfO₂ to HfO₂, which should shift nothing, yet its vacuum step lies 0.26 ± 0.05 V from that of the stack with no layer, for an unknown cause. So the zero of these shifts is unsure by about that much, and those from the blank were mostly more negative than the measured ones.", "threshold_shift_of_all_cells_V": {"mean": -0.721, "standard_error": 0.079, "cells": 128, "mean_from_the_stack_with_no_layer": -0.456}, "r2SCAN": {"vacuum_step_hafnia_less_silica_eV": -0.415, "slab_gap_eV": 4.214, "highest_filled_state_shares": {"O": 0.86, "Si": 0.0, "Hf": 0.01, "Ac": 0.12, "Sr": 0.01}, "lowest_empty_state_shares": {"O": 0.51, "Si": 0.02, "Hf": 0.29, "Ac": 0.17, "Sr": 0.01}, "threshold_shift_V": -1.134, "largest_force_left_eV_per_angstrom": 0.096, "dopants": {"Ac": {"effective_coordination_number": 5.22, "oxygen_bond_angstrom": 2.497, "share_of_its_oxygens_on_Si": 0.3, "share_of_its_oxygens_on_Hf": 0.67}, "Sr": {"effective_coordination_number": 4.63, "oxygen_bond_angstrom": 2.491, "share_of_its_oxygens_on_Si": 0.88, "share_of_its_oxygens_on_Hf": 0.12}}, "Si_O_Si_bridges": 43, "oxygens_on_one_Si": 10, "O_O_bonds": 0}, "structure_from_the_learned_potentials": {"cell_angstrom": [10.5, 10.5, 30.0], "elements": "O O Si O O O O O O O Si O O O Si Si O O Si Si O O Si Si O O Si O Si Si O Si Si Si Si Si O Si Si O Si O Si O O O O O Si O O O O O O Si O O O O O O O Si O O Si O O O O O Hf O O Hf O O O O O Hf Hf Hf O Hf O O O O Hf O O O Hf O O Hf Hf O O O O O O O Hf O O O Hf Hf Hf O O O O O O O O Hf O O O Hf Hf Hf O Hf O Hf O O Hf O O O O Hf Hf Hf O O O O O Ac O O Sr O O O O Ac Sr Ac O Ac O Ac Ac", "tags": "0101110100101101000010010111110001110000000001010000111101111101111110002112122122111122222122111122112112122111211221212211211212222112112212211111111111111111111", "positions_angstrom": [[8.918, 8.432, 8.488], [3.354, 0.086, 12.535], [9.775, 1.052, 7.254], [7.645, 9.923, 10.253], [10.181, 8.872, 10.543], [5.762, 0.879, 11.409], [4.837, 8.443, 8.086], [8.14, 6.065, 13.468], [6.283, 1.078, 8.702], [0.777, 1.049, 6.667], [8.567, 7.475, 12.749], [5.702, 6.305, 5.658], [1.094, 0.395, 11.119], [5.107, 6.585, 10.132], [7.134, 6.383, 6.53], [2.596, 1.688, 15.071], [3.78, 4.45, 5.403], [2.109, 9.531, 5.542], [1.842, 8.138, 6.383], [5.511, 2.351, 8.056], [10.436, 7.572, 15.85], [2.535, 3.349, 7.356], [4.111, 5.93, 6.053], [8.817, 3.295, 10.46], [6.579, 3.515, 7.833], [10.247, 7.42, 12.751], [0.501, 1.425, 10.031], [1.848, 8.576, 11.926], [0.529, 7.802, 11.368], [8.641, 8.68, 10.048], [4.159, 5.885, 7.677], [8.142, 3.76, 7.555], [2.794, 3.078, 8.925], [1.085, 4.055, 13.646], [1.959, 5.343, 10.977], [8.423, 4.454, 13.27], [8.94, 2.442, 6.955], [2.239, 0.499, 6.24], [9.228, 8.556, 6.897], [8.087, 7.658, 6.128], [5.133, 6.892, 8.52], [8.111, 5.044, 6.53], [3.501, 2.99, 6.092], [4.367, 2.756, 9.125], [4.866, 2.257, 6.582], [10.311, 2.708, 10.717], [2.849, 6.98, 5.734], [3.107, 6.24, 11.639], [3.508, 9.333, 8.415], [3.264, 0.193, 7.521], [6.653, 6.576, 8.072], [2.259, 8.384, 7.952], [8.135, 7.543, 11.144], [0.826, 6.429, 10.554], [1.477, 4.295, 12.101], [2.468, 10.023, 11.364], [0.204, 7.961, 6.44], [2.474, 4.424, 9.767], [7.842, 2.046, 10.52], [5.126, 4.954, 12.596], [5.234, 7.412, 12.769], [1.542, 5.253, 14.606], [8.663, 4.085, 9.066], [6.826, 0.833, 10.238], [3.307, 9.691, 9.986], [8.48, 4.285, 11.673], [4.74, 6.276, 11.714], [1.902, 1.867, 9.381], [1.717, 2.579, 13.952], [9.102, 10.183, 6.645], [2.8, 1.732, 5.309], [9.939, 0.973, 8.874], [10.322, 8.062, 24.264], [5.185, 8.111, 20.231], [4.158, 1.872, 14.687], [6.821, 2.814, 24.266], [1.816, 5.31, 17.445], [1.574, 4.107, 24.638], [3.322, 1.339, 22.877], [3.78, 5.131, 18.956], [10.32, 9.313, 22.68], [3.322, 2.812, 24.264], [4.921, 1.26, 19.343], [10.402, 9.07, 20.571], [6.741, 0.339, 19.095], [8.558, 6.651, 19.433], [8.572, 1.668, 24.691], [3.322, 6.59, 22.879], [6.823, 6.589, 22.878], [8.57, 9.357, 24.638], [8.572, 5.476, 23.166], [8.62, 0.024, 21.004], [10.323, 6.591, 22.875], [1.571, 1.666, 24.689], [1.576, 6.441, 19.225], [8.556, 5.287, 21.064], [2.992, 2.591, 19.259], [10.103, 3.875, 20.478], [3.322, 8.063, 24.266], [5.071, 1.666, 24.69], [7.406, 8.129, 18.55], [3.953, 7.387, 15.256], [10.321, 1.34, 22.878], [5.067, 5.29, 21.128], [6.956, 5.406, 18.949], [5.072, 6.916, 24.69], [5.357, 6.201, 14.606], [6.821, 9.312, 22.682], [10.321, 4.064, 22.684], [5.045, 0.012, 21.065], [6.847, 9.255, 20.509], [8.718, 1.192, 19.154], [6.823, 8.062, 24.265], [10.379, 7.548, 18.998], [9.965, 5.087, 18.889], [5.068, 4.107, 24.639], [8.568, 4.109, 24.64], [2.247, 2.55, 16.468], [6.822, 1.34, 22.879], [10.023, 10.138, 18.829], [8.574, 6.916, 24.691], [5.072, 0.226, 23.166], [8.534, 7.989, 20.888], [1.569, 10.347, 20.863], [3.321, 4.063, 22.68], [3.528, 4.003, 20.598], [6.743, 4.227, 20.579], [1.57, 0.227, 23.163], [6.649, 10.444, 15.367], [5.071, 5.477, 23.166], [5.071, 9.357, 24.639], [8.57, 0.228, 23.165], [6.821, 4.062, 22.682], [8.232, 2.867, 20.261], [3.308, 9.01, 20.486], [1.57, 9.357, 24.636], [1.613, 7.778, 20.862], [5.258, 2.81, 20.585], [3.322, 9.311, 22.681], [10.322, 2.813, 24.266], [3.495, 3.913, 17.335], [1.571, 5.477, 23.166], [1.57, 6.916, 24.691], [1.56, 4.903, 20.761], [2.027, 0.193, 15.416], [3.594, 10.336, 18.9], [0.058, 2.262, 19.472], [10.3, 5.305, 16.305], [7.366, 3.692, 14.165], [2.931, 7.798, 18.712], [5.716, 9.748, 13.199], [9.934, 4.056, 13.87], [4.744, 4.852, 16.082], [6.67, 7.035, 15.803], [5.012, 2.482, 17.683], [6.571, 2.18, 15.877], [4.223, 2.519, 12.307], [1.539, 0.835, 18.192], [8.522, 1.611, 17.247], [8.191, 8.96, 16.138], [8.068, 8.691, 13.629], [5.188, 7.01, 17.995], [1.861, 8.241, 14.664]]}, "structure_after_r2SCAN": {"cell_angstrom": [10.5, 10.5, 30.0], "elements": "O O Si O O O O O O O Si O O O Si Si O O Si Si O O Si Si O O Si O Si Si O Si Si Si Si Si O Si Si O Si O Si O O O O O Si O O O O O O Si O O O O O O O Si O O Si O O O O O Hf O O Hf O O O O O Hf Hf Hf O Hf O O O O Hf O O O Hf O O Hf Hf O O O O O O O Hf O O O Hf Hf Hf O O O O O O O O Hf O O O Hf Hf Hf O Hf O Hf O O Hf O O O O Hf Hf Hf O O O O O Ac O O Sr O O O O Ac Sr Ac O Ac O Ac Ac", "tags": "0101110100101101000010010111110001110000000001010000111101111101111110002112122122111122222122111122112112122111211221212211211212222112112212211111111111111111111", "positions_angstrom": [[8.918, 8.432, 8.488], [3.31, 0.043, 12.56], [9.775, 1.052, 7.254], [7.628, 9.939, 10.222], [10.152, 8.935, 10.531], [5.702, 0.858, 11.386], [4.837, 8.443, 8.086], [8.114, 6.132, 13.41], [6.283, 1.078, 8.702], [0.777, 1.049, 6.667], [8.55, 7.532, 12.688], [5.702, 6.305, 5.658], [1.095, 0.405, 11.115], [5.083, 6.574, 10.094], [7.134, 6.383, 6.53], [2.452, 1.831, 14.93], [3.78, 4.45, 5.403], [2.109, 9.531, 5.542], [1.842, 8.138, 6.383], [5.511, 2.351, 8.056], [10.392, 7.829, 15.681], [2.535, 3.349, 7.356], [4.111, 5.93, 6.053], [8.769, 3.295, 10.468], [6.579, 3.515, 7.833], [10.219, 7.404, 12.656], [0.479, 1.434, 10.048], [1.832, 8.568, 11.863], [0.505, 7.823, 11.299], [8.623, 8.702, 10.038], [4.159, 5.885, 7.677], [8.142, 3.76, 7.555], [2.794, 3.078, 8.925], [0.966, 4.11, 13.524], [1.923, 5.405, 10.897], [8.325, 4.514, 13.216], [8.94, 2.442, 6.955], [2.239, 0.499, 6.24], [9.228, 8.556, 6.897], [8.087, 7.658, 6.128], [5.133, 6.892, 8.52], [8.111, 5.044, 6.53], [3.501, 2.99, 6.092], [4.367, 2.756, 9.125], [4.866, 2.257, 6.582], [10.245, 2.679, 10.749], [2.849, 6.98, 5.734], [3.086, 6.242, 11.603], [3.508, 9.333, 8.415], [3.264, 0.193, 7.521], [6.653, 6.576, 8.072], [2.259, 8.384, 7.952], [8.117, 7.539, 11.078], [0.853, 6.524, 10.392], [1.258, 4.427, 11.972], [2.456, 10.016, 11.354], [0.204, 7.961, 6.44], [2.48, 4.435, 9.738], [7.785, 2.057, 10.521], [5.116, 4.886, 12.45], [5.267, 7.374, 12.669], [1.442, 5.279, 14.493], [8.663, 4.085, 9.066], [6.792, 0.828, 10.246], [3.302, 9.709, 9.973], [8.366, 4.318, 11.624], [4.724, 6.234, 11.662], [1.875, 1.896, 9.389], [1.634, 2.623, 13.702], [9.102, 10.183, 6.645], [2.8, 1.732, 5.309], [9.939, 0.973, 8.874], [10.083, 8.362, 24.021], [4.942, 8.413, 20.032], [4.021, 1.975, 14.585], [6.582, 3.114, 24.023], [1.589, 5.536, 17.273], [1.335, 4.407, 24.395], [3.082, 1.639, 22.634], [3.603, 5.405, 18.711], [10.081, 9.613, 22.437], [3.083, 3.113, 24.021], [4.667, 1.562, 19.143], [10.172, 9.327, 20.346], [6.5, 0.668, 18.864], [8.309, 6.939, 19.228], [8.333, 1.968, 24.447], [3.082, 6.89, 22.635], [6.584, 6.889, 22.635], [8.331, 9.657, 24.395], [8.333, 5.776, 22.922], [8.374, 0.318, 20.773], [10.084, 6.891, 22.631], [1.332, 1.966, 24.445], [1.337, 6.724, 18.972], [8.316, 5.578, 20.836], [2.768, 2.867, 19.039], [9.854, 4.166, 20.224], [3.083, 8.363, 24.022], [4.832, 1.967, 24.447], [7.172, 8.459, 18.388], [4.101, 7.627, 15.143], [10.082, 1.64, 22.635], [4.826, 5.596, 20.896], [6.719, 5.718, 18.746], [4.833, 7.217, 24.447], [5.439, 6.285, 14.534], [6.582, 9.612, 22.439], [10.082, 4.364, 22.441], [4.81, 0.311, 20.84], [6.603, 9.554, 20.256], [8.492, 1.462, 18.949], [6.584, 8.362, 24.022], [10.125, 7.813, 18.783], [9.704, 5.359, 18.643], [4.828, 4.407, 24.396], [8.329, 4.409, 24.397], [2.056, 2.781, 16.239], [6.583, 1.64, 22.635], [9.777, 10.37, 18.615], [8.335, 7.216, 24.447], [4.832, 0.526, 22.922], [8.295, 8.274, 20.69], [1.328, 10.628, 20.624], [3.082, 4.363, 22.437], [3.291, 4.313, 20.348], [6.49, 4.523, 20.343], [1.331, 0.527, 22.92], [6.502, 10.493, 15.267], [4.832, 5.777, 22.923], [4.832, 9.657, 24.395], [8.331, 0.528, 22.922], [6.582, 4.362, 22.439], [7.973, 3.184, 19.955], [3.073, 9.288, 20.242], [1.331, 9.657, 24.393], [1.384, 8.053, 20.633], [5.01, 3.113, 20.385], [3.083, 9.611, 22.438], [10.083, 3.113, 24.023], [3.279, 4.166, 17.12], [1.332, 5.777, 22.923], [1.331, 7.216, 24.447], [1.317, 5.2, 20.516], [1.874, 0.361, 15.327], [3.372, 10.613, 18.671], [-0.188, 2.523, 19.293], [10.069, 5.551, 16.064], [7.225, 3.868, 14.145], [2.678, 8.088, 18.464], [5.648, 9.71, 13.201], [9.818, 4.053, 13.784], [4.572, 5.028, 15.879], [6.756, 7.046, 15.742], [4.822, 2.777, 17.512], [6.362, 2.25, 15.758], [4.19, 2.543, 12.245], [1.297, 1.093, 17.982], [8.42, 1.72, 17.011], [8.212, 9.21, 16.085], [8.041, 8.779, 13.505], [4.982, 7.311, 17.749], [1.907, 8.427, 14.578]]}, "run_times": ["melt and quench of 2 cells with the learned potential PET-MAD, 64 runs (163 atoms): 2,123 to 6,211 s each on 4 vCPUs (AMD EPYC, Intel Xeon).", "r²SCAN relaxation, 128 runs (163 atoms): 343 to 2,501 s each on 16 vCPUs (AMD EPYC, Intel Xeon).", "HSE06 single point, 4 runs (163 atoms): 776 to 2,224 s each on 16 vCPUs (AMD EPYC, Intel Xeon)."]}